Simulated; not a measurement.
{"subject": "Segregation of Cl to the coincidence interface of Ru(0001) with Ti(0001)", "series": ["Guests at the coincidence interface of Ru(0001) with Ti(0001), in which the guest changes", "Cl at the interfaces of Ru (hcp), in which the other material or the faces that meet changes"], "method": "Plane-wave PAW r²SCAN, at a cutoff of 450 eV, with no spin–orbit coupling, zero-point energy or entropy. The periodic cell has 148 sites and one guest for every 1.01 nm² of the interface, 10.8 Å from its images. Its size is fixed, and its second interface, whose atoms are held, is 12.8 Å away across the Ru. The learned potential PET-MAD proposed forms at the interface from 72 starts. r²SCAN relaxed 10 of those forms, mostly the likeliest to be lowest. The perfect crystal, in a cell of 96 sites, was searched likewise. The starts had the guest both on sites and in holes, and an atom that it replaces goes to the perfect crystal. A guest beside a vacancy wasn't tried, and a large one may lie lower there. Nor was it tried on the sites of the Ti or inside that, where it may lie lower. Relaxations ran to 0.015 eV/Å, looser than the program's default, on 4 k-points with a Gaussian smearing of 0.25 eV. Each energy is a single point on 25 k-points, at a smearing of 0.15 eV, with a search for lower electronic states, extrapolated to no smearing. In those the program solves a few k-points and interpolates to the rest, which isn't its default, and the search's trials take a coarser mesh. The other cells' meshes are about as dense. The other methods are such single points on r²SCAN's lowest structures, scaled to their own volume of Ru: PBEsol (390 eV, lengths × 0.9954) and RPBE (390 eV, lengths × 1.0116). Neighbours are an element's atoms up to 1.25 times as far as its nearest. A Bader charge is left out where the program warned that the basins are ill-defined. A segregation energy is a form's energy less that of the guest's lowest form in the perfect crystal, so a negative one means that the interface binds it. Whether the guest would dissolve or precipitate isn't tested.", "known_errors": "In our tests on 6 cases at interfaces, twice the area moved the lowest segregation energy by 0.04 eV on average (8% of the mean size, and at most 0.11 eV), and the change in the work of separation by 0.07 eV on average (8% of the mean size, and at most 0.18 eV). Harder searches on other potentials found a form over 0.05 eV lower, in the bulk or at the interface, in none of 20 random cases, and on the faces in 4 of 20. None of those tests had a compound wire or SiO2. ", "lab_check": "Too few measurements could be compared to pass or fail our segregation energies at interfaces. Against the only one, a loosely measured enthalpy at Al's interface with Al₂O₃, r²SCAN bound the guest too weakly, by 57% of the measured size.", "clean_interface": {"method": "r²SCAN", "surface_cells_of_wire_and_partner": [16, 13], "angle_between_their_shortest_lattice_vectors_deg": 13.9, "wire_strain_percent": 0, "partner_principal_strains_percent": [2.2, 2.2], "wire_thickness_A": 12.8, "partner_thickness_A": 9.0, "wire_atoms_in_a_full_layer": 16, "wire_atoms_added_at_the_interface": 0, "wires_outer_layers": [{"atoms": 16, "spacing_from_the_partners_first_layer_A": 2.14}], "pairs_across_the_interface": {"Ru-Ti": {"shortest_A": 2.32, "within_3.67_A": {"pairs_per_nm2": 53.3, "mean_A": 2.91}}}, "work_of_separation_J_m2": 5.01, "work_of_parting_one_layer_within_the_wire_J_m2": 4.37, "found_by": "learned potentials' searches over translations and the number of the wire's atoms, with the lowest forms relaxed in r²SCAN. The orientation and termination were chosen, and the interface was kept sharp."}, "doubts": ["Some of these results are doubtful; see the notes after them."], "in_the_perfect_crystal": [{"form": "in place of Ru", "r²SCAN": {"site_without_the_guest": {"neighbours": "12 Ru at a mean 2.67 Å", "Voronoi_volume_A3": 13.5}, "guest_off_that_site_A": 0.53, "guest_to_neighbours_A": {"Ru": [2.31, 2.31, 2.31, 2.82, 2.82, 2.82, 2.82, 2.83, 2.83]}, "guest_Voronoi_volume_A3": 14.2, "largest_move_of_the_host_A": 0.08, "guest_Bader_charge_e": -0.48, "guest_Hirshfeld_moment_muB": 0.0}, "PBEsol": {"guest_Hirshfeld_moment_muB": 0.0}, "RPBE": {"guest_Hirshfeld_moment_muB": 0.0}}], "at_the_interface": [{"form": "in place of Ru, 0.4 Å from the plane", "such_places_per_nm2": 2.96, "r²SCAN": {"site_without_the_guest": {"neighbours": "2 Ti at a mean 2.61 Å and 9 Ru at a mean 2.70 Å", "Voronoi_volume_A3": 14.0}, "guest_off_that_site_A": 0.92, "guest_to_neighbours_A": {"Ti": [2.33, 2.4, 2.43], "Ru": [2.37, 2.43, 2.72]}, "guest_Voronoi_volume_A3": 14.7, "largest_move_of_the_host_A": 0.21, "guest_Hirshfeld_moment_muB": 0.0, "segregation_energy_eV": -1.86}, "PBEsol": {"guest_Hirshfeld_moment_muB": 0.0}, "RPBE": {"guest_Hirshfeld_moment_muB": 0.0}}, {"form": "in place of Ru, 0.3 Å from the plane", "such_places_per_nm2": 2.96, "r²SCAN": {"site_without_the_guest": {"neighbours": "1 Ti at a mean 2.38 Å and 9 Ru at a mean 2.69 Å", "Voronoi_volume_A3": 14.0}, "guest_off_that_site_A": 1.07, "guest_to_neighbours_A": {"Ti": [2.26, 2.37, 2.59], "Ru": [2.3, 2.33]}, "guest_Voronoi_volume_A3": 14.8, "largest_move_of_the_host_A": 0.33, "guest_Hirshfeld_moment_muB": 0.0, "segregation_energy_eV": -1.85}}, {"form": "in place of Ru, 0.5 Å from the plane", "such_places_per_nm2": 2.96, "r²SCAN": {"site_without_the_guest": {"neighbours": "2 Ti at a mean 2.61 Å and 9 Ru at a mean 2.70 Å", "Voronoi_volume_A3": 14.0}, "guest_off_that_site_A": 0.86, "guest_to_neighbours_A": {"Ti": [2.33, 2.44, 2.45], "Ru": [2.36, 2.39, 2.94]}, "guest_Voronoi_volume_A3": 14.6, "largest_move_of_the_host_A": 0.18, "guest_Hirshfeld_moment_muB": 0.0, "segregation_energy_eV": -1.85}}, {"form": "in place of Ru, 1.1 Å from the plane (the roomiest site)", "such_places_per_nm2": 2.96, "r²SCAN": {"site_without_the_guest": {"neighbours": "1 Ti at a mean 2.32 Å and 9 Ru at a mean 2.68 Å", "Voronoi_volume_A3": 14.0}, "guest_off_that_site_A": 0.5, "guest_to_neighbours_A": {"Ti": [2.33], "Ru": [2.34, 2.34, 2.37, 2.41, 2.85, 2.87]}, "guest_Voronoi_volume_A3": 13.5, "largest_move_of_the_host_A": 0.34, "guest_Hirshfeld_moment_muB": 0.0, "segregation_energy_eV": -1.82}}], "lowest_form": {"segregation_energy_eV": {"r²SCAN": -1.86, "PBEsol": -1.81, "RPBE": -1.69}, "agreement": "The methods agree on the sign. In r²SCAN, PBEsol and RPBE the interface binds the guest. They span 0.17 eV, or 9% of the largest."}, "cohesion": {"method": "The cell is parted between its two materials by 13 Å of vacuum, with a dipole correction, and relaxed. The change in the work of separation is the guest's energy on the faces less that in its lowest form at the interface (Rice and Wang's measure), so a positive one strengthens it and a negative one embrittles it. This is ideal brittle parting, with no plasticity, and it matters only as far as the guest gathers there. r²SCAN relaxed 5 of the potential's forms on the faces. The two materials stay joined at the cell's second interface.", "lab_check": "This sort missed its lab check, of the sign of a guest's effect on adhesion. With the guest in the lowest form that counted on either face, r²SCAN (in some cases r²SCAN+rVV10) had the right sign in 12 of 13 cases where it lowers a measured adhesion, and in 6 of 11 where it raises one (3 of 11 before we found values on oxides' faces unsound, and stopped counting them). With the guest kept on the wire's face those were 9 of 13 and 9 of 11. Most of the measurements are loose, and a bare face can be far more reactive than a real one.", "doubts": ["Some of these results are doubtful; see the notes after them."], "with_the_guest_on_the_face_of_the_wire": {"form": "added, 1.9 Å beyond the outermost plane of the face of Ru", "r²SCAN": {"guest_to_neighbours_A": {"Ru": [2.49, 2.49, 2.49]}, "largest_move_of_the_host_A": 0.04, "guest_Bader_charge_e": -0.49, "guest_Hirshfeld_moment_muB": 0.0, "change_in_work_function_eV": -0.04, "segregation_energy_eV": -6.4}, "PBEsol": {"guest_Hirshfeld_moment_muB": 0.0}, "RPBE": {"guest_Hirshfeld_moment_muB": 0.0}, "change_in_work_of_separation_eV_per_guest": {"r²SCAN": -4.54, "PBEsol": -4.35, "RPBE": -4.39}, "at_this_coverage": {"r²SCAN": {"J_m2": -0.72, "percent_of_the_clean_work": -14.3}}, "agreement": "The methods agree on the sign. In r²SCAN, PBEsol and RPBE it lowers the work of this parting, which isn't the easiest. They span 0.19 eV, or 4% of the largest."}, "with_the_guest_on_the_face_of_the_other_material": {"form": "added, 1.8 Å beyond the outermost plane of the face of Ti", "r²SCAN": {"guest_to_neighbours_A": {"Ti": [2.5, 2.5, 2.5]}, "largest_move_of_the_host_A": 0.1, "guest_Hirshfeld_moment_muB": 0.11, "change_in_work_function_eV": 0.0, "segregation_energy_eV": -7.63}, "PBEsol": {"guest_Hirshfeld_moment_muB": 0.05}, "RPBE": {"guest_Hirshfeld_moment_muB": 0.09}, "change_in_work_of_separation_eV_per_guest": {"r²SCAN": -5.77, "PBEsol": -5.51, "RPBE": -5.65}, "at_this_coverage": {"r²SCAN": {"J_m2": -0.91, "percent_of_the_clean_work": -18.2}}, "agreement": "The methods agree on the sign. In r²SCAN, PBEsol and RPBE it lowers the work of separation of the interface. They span 0.26 eV, or 5% of the largest."}, "notes_on_the_results": {"doubts": ["In r²SCAN, PBEsol and RPBE, on the faces, the cell without the guest is magnetic, and the guest can change its moments.", "The clean Ru parts more easily within itself, so this isn't where the joint would break, and its own atoms may also gain by staying on the other face."]}}, "structure": {"about": "The lowest form at the interface, relaxed in r²SCAN, in Å, from the guest outwards. The interface is normal to z.", "cell": [[10.817, 0.0, 0.0], [-5.408, 9.368, 0.0], [-5.408, 3.123, 21.861]], "atoms": "Cl 0.00 0.00 0.00; Ti 1.81 -0.50 1.39; Ru -0.96 2.04 -0.73; Ti -1.29 -1.25 1.58; Ru -2.28 -0.49 -0.69; Ti -0.24 1.80 1.62; Ru 1.87 1.85 -0.70; Ru -0.84 -2.86 -0.67; Ru 0.52 1.11 -2.91; Ru -0.81 -1.24 -2.85; Ru 3.31 -0.47 -0.67; Ru 1.95 -2.76 -0.70; Ru 1.87 -1.20 -2.83; Ti -3.28 0.96 1.47; Ru -2.17 1.09 -2.85; Ti 0.76 -3.39 1.41; Ti 2.54 2.52 1.46; Ti 0.48 -1.63 3.71; Ru -3.57 1.94 -0.71; Ti -1.68 0.55 3.77; Ti 1.34 1.17 3.76; Ru 0.57 4.15 -0.79; Ru 3.23 1.09 -2.83; Ru 0.54 -3.55 -2.81; Ru -3.50 -2.86 -0.66; Ru -0.82 3.46 -2.90; Ru -3.52 -1.25 -2.85; Ti 3.64 -2.65 1.47; Ti -2.12 -3.98 1.47; Ti -4.16 -1.80 1.45; Ti -2.60 3.75 1.45; Ti 4.58 0.28 1.53; Ru -2.10 4.33 -0.77; Ru 1.91 3.43 -2.89; Ru -4.87 -0.43 -0.70; Ru 0.54 -0.46 -4.95; Ti 0.33 4.77 1.45; Ru -2.16 -3.60 -2.84; Ti 3.34 -0.94 3.78; Ti -2.54 -2.39 3.79; Ti -0.86 3.49 3.75; Ru -0.82 1.88 -4.99; Ru -2.17 -0.46 -4.96; Ru 4.66 -2.78 -0.70; Ru 4.61 -1.24 -2.86; Ru 3.25 -3.55 -2.89; Ru 1.89 1.88 -4.97; Ru -3.51 3.47 -2.87; Ru -0.81 -2.80 -4.96; Ru -4.87 1.11 -2.85; Ti 2.03 4.09 3.73; Ti 2.48 -3.83 3.74; Ti -4.54 -0.18 3.78; Ru 3.25 -0.46 -4.96; Ti -3.78 2.68 3.75; Ru 1.89 -2.79 -4.95; Ti -0.37 1.74 6.01; Ti -1.22 -1.14 6.06; Ti 1.69 -0.44 6.06; Ru -3.52 1.88 -4.96; Ru -4.81 4.27 -0.67; Ti -5.48 3.14 1.44; Ru -6.23 1.85 -0.68; Ti 0.84 -3.30 6.06; Ti -3.27 1.04 6.05; Ti 2.47 2.50 6.04; Ru 4.59 1.88 -4.95; Ru 0.54 -5.13 -4.95; Ru 0.55 1.11 -7.12; Ru -0.81 -1.23 -7.10; Ti 5.43 -3.02 3.76; Ru 4.60 -2.79 -4.97; Ru 1.90 -1.24 -7.11; Ru -2.16 1.10 -7.11; Ru 5.96 -3.59 -2.87; Ti 3.74 -2.65 6.04; Ti -4.17 -1.83 6.07; Ti -2.52 3.88 6.03; Ti 0.44 4.67 6.03; Ru -6.20 3.45 -2.84; Ru 5.95 -0.46 -4.96; Ru 3.24 -5.13 -4.98; Ru 3.24 1.10 -7.11; Ti -6.65 1.99 3.79; Ru -0.82 3.45 -7.12; Ru 0.54 -3.59 -7.09; Ru -3.52 -1.23 -7.12; Ru 1.89 3.45 -7.13; Ti -5.84 4.86 3.73; Ti 1.26 1.16 8.34; Ti -1.56 0.59 8.36; Ti 0.44 -1.68 8.35; Ru 4.59 -1.24 -7.12; Ru 3.24 -3.59 -7.12; Ru -3.52 3.43 -7.11; Ru -7.56 4.15 -0.68; Ti -6.23 0.30 6.08; Ti -5.40 3.18 6.06; Ti -2.42 -2.28 8.35; Ti -0.82 3.44 8.28; Ti 3.38 -1.06 8.34; Ru 4.59 3.44 -7.11; Ru 0.56 -0.46 -9.19; Ru 7.31 -2.80 -4.96; Ru 5.96 -5.14 -4.99; Ru 5.95 1.10 -7.11; Ti -4.43 -0.04 8.34; Ru -0.80 1.88 -9.24; Ru -2.15 -0.46 -9.21; Ti -3.83 2.77 8.34; Ru 1.90 1.90 -9.24; Ru -0.82 -2.80 -9.18; Ru 3.24 -0.47 -9.23; Ru 1.88 -2.82 -9.21; Ru 5.93 -3.58 -7.12; Ru -3.51 1.86 -9.24; Ti -2.91 5.50 8.36; Ti 5.52 -3.00 8.34; Ru 4.59 1.88 -9.23; Ru 0.50 -0.41 10.47; Ru 0.53 -5.17 -9.20; Ru -0.81 1.90 10.47; Ru 4.57 -2.81 -9.24; Ru -2.23 -0.52 10.46; Ru 1.92 1.94 10.49; Ru -0.82 -2.81 10.50; Ti -6.81 2.05 8.34; Ru 1.87 -2.74 10.46; Ru 5.95 -0.46 -9.23; Ti -7.50 5.32 6.07; Ru 3.21 -0.37 10.55; Ru 3.23 -5.16 -9.24; Ru -3.48 1.82 10.49; Ru 8.67 -5.14 -4.96; Ru 0.51 4.21 10.47; Ti -5.88 4.90 8.35; Ru -3.56 -2.86 10.47; Ru -2.15 4.20 10.47; Ru -4.95 -0.54 10.55; Ru 8.64 -3.58 -7.10; Ru 4.52 -2.82 10.49; Ru 7.28 -2.79 -9.20; Ru 5.94 -5.13 -9.24; Ru -4.81 4.21 10.47; Ru -6.12 1.85 10.55; Ti -8.80 4.21 8.36; Ru -7.51 4.19 10.46; Ru 8.64 -5.13 -9.21"}, "notes_on_the_results": {"doubts": ["Some forms at the interface were set aside, since their host stayed below the clean cell's energy without the guest. So that cell isn't its own lowest form.", "A form at the interface that relaxed about 3.1 eV lower isn't counted, since in it the guest had moved into a grain."]}, "run_times": ["relaxations with the learned potential PET-MAD, which propose the guest's sites, 3 runs (96 to 148 atoms): 72 to 461 s each on 16 vCPUs (AMD EPYC, Intel Xeon).", "r²SCAN relaxation, 20 runs (96 to 149 atoms): 79 to 2,073 s each on 8 vCPUs (AMD EPYC, AMD EPYC 9755, Intel Xeon, Intel Xeon 6975P-C).", "r²SCAN single point, with a search for lower electronic states, in the DFT code, 2 runs (96 atoms): 659 to 835 s each on 8 vCPUs (AMD EPYC).", "PBEsol stresses of the perfect crystal, for its lattice, in the DFT code (2 atoms): 13 s on 16 vCPUs (AMD EPYC).", "PBEsol single point, with a search for lower electronic states, in the DFT code, 2 runs (96 atoms): 377 to 493 s each on 8 vCPUs (AMD EPYC).", "RPBE stresses of the perfect crystal, for its lattice, in the DFT code (2 atoms): 13 s on 16 vCPUs (AMD EPYC).", "RPBE single point, with a search for lower electronic states, in the DFT code, 2 runs (96 atoms): 423 to 478 s each on 8 vCPUs (AMD EPYC).", "r²SCAN single point, with a search for lower electronic states, in the DFT code (148 atoms): 1,626 s on 16 vCPUs (Intel Xeon).", "r²SCAN single point, with a search for lower electronic states, in the DFT code, 7 runs (148 to 149 atoms): 49 to 95 s each on one H100.", "PBEsol single point, with a search for lower electronic states, in the DFT code, 4 runs (148 to 149 atoms): 35 to 46 s each on one H100.", "PBEsol single point, with a search for lower electronic states, in the DFT code, 2 runs (148 atoms): 34 to 54 s each on one H200.", "RPBE single point, with a search for lower electronic states, in the DFT code, 4 runs (148 to 149 atoms): 29 to 41 s each on one H100.", "RPBE single point, with a search for lower electronic states, in the DFT code, 2 runs (148 atoms): 29 to 57 s each on one H200.", "r²SCAN relaxation (148 atoms): 23 s on one H200.", "r²SCAN relaxation, 6 runs (148 to 149 atoms): 24 to 41 s each on one H100.", "r²SCAN single point, with a search for lower electronic states, in the DFT code (148 atoms): 45 s on one H200."]}